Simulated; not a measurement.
{"formula": "MnReF6", "space_group": "R-3", "property": "band gap", "method": {"name": "HSE06, without phonons or spin–orbit coupling", "program": "dft", "known_error": "In our tests on 44 magnetic insulators of 3d metals, HSE06 missed the measured gap, mostly an edge of absorption, by 0.7 eV on average, and was usually too wide."}, "notes": ["The least direct gap is taken within one spin.", "Excitations within a partly filled d shell can absorb light far below this gap.", "Spin–orbit coupling, which is left out, may change this gap.", "An atomic sphere holds only a third to three quarters of a 4d or 5d ion's spin.", "Coordinates of k are in the reciprocal axes of the conventional cell.", "The remaining notes are on the crystal's structure and ground state.", "The magnetic orders were compared without spin–orbit coupling, which is strong on Re, and can change which is lowest.", "r²SCAN+U can choose the wrong magnetic order, or give one to a crystal that really has none."], "structure": {"cell": {"a": 5.232, "c": 14.343}, "sites": [["Mn", "3a", 0, 0, 0], ["Re", "3b", 0, 0, 0.5], ["F", "18f", 0.0142, 0.3799, 0.2466]], "relaxed_in": "r²SCAN+U (U = 1.7 eV on Mn)", "starting_structure": "a calculated one, made by putting other elements into a structure from the Materials Project or the Crystallography Open Database and relaxing it with the learned potential PET-OMat"}, "values": {"band_gap_eV": 4.1, "gap_type": "between opposite spins", "valence_top_at": "zone-boundary point k = (0, 0.5, 1)", "conduction_bottom_at": "zone-boundary point k = (0, 0.5, 1)", "least_direct_gap_eV": 4.82, "least_direct_gap_at": "zone-boundary point k = (0.5, 0, 0.5)", "band_gap_with_spin_orbit_eV": null, "sizes_of_the_largest_moments_within_atomic_spheres_μB": {"Mn": 4.28, "Re": 1.51}}, "ground_state": {"method": "r²SCAN+U", "program": "dft", "energy_above_hull_meV_per_atom": 0, "band_gap_eV": 2.61, "band_gap_with_spin_orbit_eV": 2.24, "magnetic_order": "ferrimagnetic"}, "notes_on_the_results": {"notes": ["The valence top is in the minority spin, and the conduction bottom in the other.", "HSE06 with spin–orbit coupling isn't set up here for magnets. The change that the coupling makes in r²SCAN+U would leave a gap of 3.73 eV, but what it does to this partly filled shell there needn't hold in HSE06."]}, "run_times": {"this_property": ["HSE06 single point with band energies (8 atoms, 4×4×4 k-mesh, bands at 1 k-point, spin-polarised): 14 s on 16 vCPUs (Intel Xeon)."]}}